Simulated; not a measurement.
{"formula": "CuTi2O2(PO4)2", "space_group": "P2_1/c", "property": "effective masses", "method": {"name": "r²SCAN without spin–orbit coupling or phonons, as the bare bands' conductivity masses, averaged over each edge's carriers at 300 K", "program": "The DFT code and BoltzTraP2 26.3.1", "known_error": "We have no test on magnets or on bands as narrow as its electrons' and holes', whose masses depend strongly on the functional, and whose real carriers often hop as small polarons."}, "notes": ["A carrier's mass is the harmonic mean over directions.", "The distance to the next band is the least at one k-point, among the states within 0.1 eV of the edge.", "A density-of-states mass is that of one band with both spins which would hold as many carriers.", "The moments are held in their order, which a real crystal may have lost at 300 K. Another order, even of nearly the same energy, can halve or double a heavy mass.", "Values are capped at 50 mₑ. A heavier mass is only rough, and the interpolation's noise can make it far too light.", "Coordinates of k are in the reciprocal axes of the conventional cell.", "The remaining notes are on the crystal's structure and ground state.", "r²SCAN can choose the wrong magnetic order, or give one to a crystal that really has none."], "caution": "Some of these results are doubtful; see the notes after them.", "structure": {"cell": {"a": 7.055, "b": 7.845, "c": 7.281, "beta": 119.11}, "sites": [["Cu", "2a", 0, 0, 0], ["Ti", "4e", 0.2626, 0.2184, 0.4644], ["P", "4e", 0.2502, 0.5977, 0.2521], ["O", "4e", 0.0565, 0.7122, 0.1221], ["O", "4e", 0.1843, 0.029, 0.8755], ["O", "4e", 0.2248, 0.1474, 0.2222], ["O", "4e", 0.3126, 0.0096, 0.6142], ["O", "4e", 0.4413, 0.7075, 0.4032]], "relaxed_in": "r²SCAN", "starting_structure": "a calculated one from the Materials Project"}, "values": {"electron_mass_mₑ": 4.0, "electron_masses_by_direction_mₑ": {"along c": 1.6, "along b": 7.3, "normal to the bc plane": "over 50"}, "electron_density_of_states_mass_mₑ": 4.7, "effective_density_of_conduction_states_at_300_K_per_cm3": 2.6e+20, "conduction_bottom_at": "zone-boundary point k = (0.5, 0, 0)", "distance_to_the_next_conduction_band_of_its_spin_eV": 0.0, "distance_to_the_conduction_bottom_of_the_other_spin_eV": 1.42, "hole_mass_mₑ": 10, "hole_masses_by_direction_mₑ": {"along c": 6.3, "along b": 9.1, "normal to the bc plane": "over 50"}, "hole_density_of_states_mass_mₑ": 5.2, "effective_density_of_valence_states_at_300_K_per_cm3": 3e+20, "valence_top_at": "Γ", "distance_to_the_next_valence_band_of_its_spin_eV": 0.0, "distance_to_the_valence_top_of_the_other_spin_eV": 0.32}, "ground_state": {"method": "r²SCAN", "program": "dft", "energy_above_hull_meV_per_atom": 0, "magnetic_order": "ferromagnetic", "kind_of_order_is_decided_in_this_method": false}, "notes_on_the_results": {"notes": ["The conduction band comes within 0.02 eV of its bottom at Γ too.", "Electrons, whose edge lies at the zone-boundary point k = (0.5, 0, 0): 1.62 mₑ along c, 7.31 along b and 480 normal to the bc plane, with a harmonic mean of 3.98. Their band comes within 0.02 eV of that edge at Γ, where the gap counts as direct. Their density-of-states mass, that of one band with both spins which would hold as many carriers as all their valleys do, is 4.72 mₑ. At the edge's own wavevector, the next band of its spin lies 0.17 eV higher. Among the states within 0.1 eV of the edge, that vertical distance falls to zero. The other spin's edge lies about 1.42 eV higher.", "Holes, whose edge lies at Γ: 6.27 mₑ along c, 9.08 along b and 57 normal to the bc plane, with a harmonic mean of 10.4. Their density-of-states mass, that of one band with both spins which would hold as many carriers as all their valleys do, is 5.23 mₑ. At the edge's own wavevector, the next band of its spin lies 0.13 eV lower. Among the states within 0.1 eV of the edge, that vertical distance falls to zero. The other spin's edge lies about 0.32 eV lower.", "The gap of these bands, 1.42 eV, is well under HSE06's, 3.96, but HSE06 can overstate the gaps of such compounds, so either may be the nearer.", "The remaining notes are on the crystal's structure and ground state.", "The magnetic order is undecided, since the lowest states are too close to rank with confidence.", "The gap depends on the order: in r²SCAN and on the same k-points, another state, with opposed spins and no net moment, has a gap that is 0.16 eV wider.", "Without a U, the gap in r²SCAN of a compound with moments on an open d shell can be several times too narrow."]}, "run_times": {"this_property": ["r²SCAN single point with band energies, 6 runs (30 atoms, 144 k-points, spin-polarised): from 27 s (bands at 1 k-point) to 86 s (bands at 320 k-points) on 16 vCPUs, summing to 6.5 min.", "BoltzTraP2, band interpolation and Boltzmann transport (30 atoms, 6 bands, 563 irreducible k-points): 4 s on 4 vCPUs (AMD EPYC).", "Together these used 1.7 vCPU-hours."]}}